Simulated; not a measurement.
{"formula": "LaZn3Si2", "space_group": "C2/m", "property": "optical response and colour of a metal", "method": {"name": "r²SCAN", "program": "dft", "known_error": "In our tests on 21 metals, its reflectance near 633 nm missed the measured one by 4 percentage points in the median, but by 19 to 28 in copper, TiN and AuAl₂, and in an earlier test by 38 in VN."}, "notes": ["The spectrum is that of independent particles, without local fields or spin–orbit coupling. The free electrons' damping isn't calculated, but taken as 0.1 eV. The transitions between bands are smeared by 0.1 eV, and their lifetimes, which would smooth peaks and dips, are left out.", "A reflectance is a flat surface's at normal incidence, and the colour is that of its mirror reflection in daylight. They and ε are means over polarisations. The film is free-standing and has that mean ε, and the sunlight is AM1.5G. The sphere is far smaller than the wavelength, and a value for a range is a mean over photon energy. The dip is the lowest clear local minimum from 390 to 750 nm, and its place is only rough.", "r²SCAN misplaces the f levels of La, so the transitions from or to them are unreliable.", "The lowest plasmon is taken as the first energy at which ε₁ rises through zero with an ε₂ under 2, or under 5 if that zero is sharp. The strongest peak of energy loss can lie far higher. Over 8 eV ε₁ often grazes zero, so the plasmon can be many eV wide, and another zero could have counted. Its energy hasn't been tested against measurement."], "structure": {"cell": {"a": 15.64, "b": 4.187, "c": 7.388, "beta": 113.79}, "sites": [["La", "4i", 0.1501, 0, 0.0771], ["Zn", "4i", 0.0355, 0, 0.3713], ["Zn", "4i", 0.3249, 0, 0.5615], ["Zn", "4i", 0.3749, 0, 0.2559], ["Si", "4i", 0.192, 0, 0.6674], ["Si", "4i", 0.4878, 0, 0.8312]], "relaxed_in": "r²SCAN", "starting_structure": "a calculated one from the Alexandria database"}, "values": {"unscreened_plasma_energy_of_free_electrons_eV": 3.47, "least_unscreened_plasma_energy_over_polarisations_eV": 3.13, "polarisation_of_plasmon_and_onset": "in the direction in which the crystal conducts best", "lowest_plasmon_eV": 14.08, "interband_onset_eV": null, "reflectance_percent": {"450 nm": 54, "550 nm": 55, "633 nm": 58, "650 nm": 58}, "permittivity_at_633_nm": {"ε1": -0.88, "ε2": 26}, "dip_in_reflectance": {"wavelength_nm": 480, "reflectance_percent": 53}, "interband_ε2": {"0.5 eV": 64, "0.75 eV": 49, "1 eV": 36, "1.25 eV": 34, "1.5 eV": 30, "2 eV": 25, "3 eV": 21, "5 eV": 7.5}, "plasmonic_quality_−ε1/ε2_at_633_nm": 0.03, "colour_CIELAB": {"L*": 79, "a*": 2, "b*": 1, "C*": 2}, "sunlight_absorbed_by_an_opaque_piece_percent": 41, "daylight_through_a_10_nm_film_percent": 20, "width_of_hyperbolic_range_eV": 0.0, "absorption_of_a_small_sphere_in_water_um2_per_um3": {"400 to 700 nm": 12, "700 to 1350 nm": 4.2}, "mean_interband_ε2_from_800_to_2500_nm": 41}, "ground_state": {"method": "r²SCAN", "program": "dft", "energy_above_hull_meV_per_atom": 116, "magnetic_order": "none"}, "notes_on_the_results": {"notes": ["The free electrons' plasma energy is 3.47 eV (3.7 nearly perpendicular to the bc plane, 3.5 along b and 3.1 at 5° from c). The plasmon is given for light polarised in the direction in which the crystal conducts best. That polarisation's ε₁ first rises through zero at 1.35 eV, but with an ε₂ of 28 that is too damped to count as a plasmon. The lowest zero that is sharp, or has little loss, is the plasmon at 14.08 eV.", "For light polarised in the direction in which the crystal conducts best, the ε₂ of the transitions between bands is already over 1 at 0.3 eV, the lowest energy that is looked at, so no onset is given. A clear window, in which it stays under 1 just above the plasmon, is looked for only where the plasmon lies under 5 eV.", "At 633 nm, by axis, ε is −3.4 + 27i at 9° from a, −2.2 + 29i along b and 3.0 + 21i nearly perpendicular to the ab plane. Depending on the polarisation, the reflectance runs from 52 to 61%, a contrast of 9 points.", "The absorption of a small sphere of it in water has no strong, clear peak between 0.5 and 5 eV, but rises to 64 μm² per μm³ by 5 eV. The sphere's plasmon needs ε₁ near −3.5 and a small ε₂.", "From 0.44 eV to 1.35 eV, ε₁ is negative for one polarisation and positive for another, and that is the widest of several such stretches. But to count as hyperbolic it has to be larger in size than ε₂ in both, and no such range is 0.05 eV wide. Within that stretch it comes nearest at 0.94 eV, where ε is −13 + 46i at 4° from a and 10 + 36i nearly perpendicular to the ab plane."]}, "run_times": {"this_property": ["r²SCAN single point with independent-particle optics (12 atoms, 288 k-points, 144-point k-mesh for the optics, 146 bands, k·p interpolation between the k-points): 44 s on 16 vCPUs (Intel Xeon)."]}}